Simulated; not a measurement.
{"formula": "SrMg30NiO32", "space_group": "P4/mmm", "property": "electric field gradients and quadrupole couplings", "method": {"name": "r²SCAN+U (U = 2.4 eV on Ni)", "program": "our DFT code", "known_error": "In our tests on 74 crystals, none a known magnet or with a U, 83 quadrupole couplings lay typically 10% from the measured ones, but small ones can be far off, and in four salts with nearly degenerate d orbitals Fe's Mössbauer splittings were mostly 1.6 to 3 times too large."}, "notes": ["The gradients are for atoms at rest. Vzz is the tensor's principal value of largest size. A coupling is the size of eQVzz/h, for the isotope's tabulated quadrupole moment Q (Stone, IAEA, INDC(NDS)-0833, 2021). A site's number counts its element's sites in the structure's order.", "The gradient at Ni is less sure than the known error says. In our repeats of gradients over 0.3 × 10²¹ V/m² that passed our other checks, our DFT code's and VASP's sizes differed by over a quarter at 17 of 48 sites of Ni and 12 of 44 of Ir, against 4% of all others.", "The gradients are those of the magnetic state, whose order, uneven filling of the orbitals or slight distortion can give a site a gradient or an asymmetry that the structure's symmetry forbids. Where it makes a site's atoms differ, the largest is given. An NQR line leaves out the hyperfine field of that order, which would split it.", "The remaining notes are on the crystal's structure and ground state.", "In our tests on oxides of divalent Mn or Ni, the gap in r²SCAN with a U was mostly too narrow, by up to 1.8 eV.", "r²SCAN+U can choose the wrong magnetic order, or give one to a crystal that really has none."], "caution": "Some of these results are doubtful; see the notes after them.", "values": {"sites": {"Sr": {"Vzz_1e21_V_per_m2": 1.37, "asymmetry": 0.0, "isotope": "87Sr", "quadrupole_coupling_size_MHz": 10.1, "highest_NQR_line_MHz": 1.69}, "Mg1": {"Vzz_1e21_V_per_m2": 0.51, "asymmetry": 0.0, "Vzz_axis": "along c (towards a neighbouring O)", "isotope": "25Mg", "quadrupole_coupling_size_MHz": 2.46, "highest_NQR_line_MHz": 0.737}, "Mg2": {"Vzz_1e21_V_per_m2": -0.025, "asymmetry": 0.0, "Vzz_axis": "along c (towards a neighbouring O)", "isotope": "25Mg", "quadrupole_coupling_size_MHz": 0.122, "highest_NQR_line_MHz": 0.037}, "Mg3": {"Vzz_1e21_V_per_m2": 0.5, "asymmetry": 0.19, "Vzz_axis": "at right angles to c (towards a neighbouring O)", "isotope": "25Mg", "quadrupole_coupling_size_MHz": 2.42, "highest_NQR_line_MHz": 0.722}, "Mg4": {"Vzz_1e21_V_per_m2": -3.22, "asymmetry": 0.01, "Vzz_axis": "at right angles to c (towards a neighbouring O)", "isotope": "25Mg", "quadrupole_coupling_size_MHz": 15.5, "highest_NQR_line_MHz": 4.65}, "Mg5": {"Vzz_1e21_V_per_m2": -0.3, "asymmetry": 0.88, "Vzz_axis": "at right angles to c", "isotope": "25Mg", "quadrupole_coupling_size_MHz": 1.44, "highest_NQR_line_MHz": 0.388}, "Mg6": {"Vzz_1e21_V_per_m2": 0.068, "asymmetry": 0.94, "Vzz_axis": "at right angles to c", "isotope": "25Mg", "quadrupole_coupling_size_MHz": 0.328, "highest_NQR_line_MHz": 0.088}, "Mg7": {"Vzz_1e21_V_per_m2": 0.28, "asymmetry": 0.79, "Vzz_axis": "at 48° to its shortest bond (to O)", "isotope": "25Mg", "quadrupole_coupling_size_MHz": 1.35, "highest_NQR_line_MHz": 0.369}, "Mg8": {"Vzz_1e21_V_per_m2": 0.097, "asymmetry": 0.88, "Vzz_axis": "at right angles to c (towards a neighbouring O)", "isotope": "25Mg", "quadrupole_coupling_size_MHz": 0.465, "highest_NQR_line_MHz": 0.125}, "Ni": {"Vzz_1e21_V_per_m2": -10.3, "asymmetry": 0.0, "isotope": "61Ni", "quadrupole_coupling_size_MHz": 40.2, "highest_NQR_line_MHz": 20.1}, "O1": {"Vzz_1e21_V_per_m2": -0.53, "asymmetry": 0.0, "isotope": "17O", "quadrupole_coupling_size_MHz": 0.329, "highest_NQR_line_MHz": 0.099}, "O2": {"Vzz_1e21_V_per_m2": -0.25, "asymmetry": 0.0, "isotope": "17O", "quadrupole_coupling_size_MHz": 0.153, "highest_NQR_line_MHz": 0.046}, "O3": {"Vzz_1e21_V_per_m2": 0.67, "asymmetry": 0.21, "isotope": "17O", "quadrupole_coupling_size_MHz": 0.412, "highest_NQR_line_MHz": 0.122}, "O4": {"Vzz_1e21_V_per_m2": -3.99, "asymmetry": 0.0, "isotope": "17O", "quadrupole_coupling_size_MHz": 2.47, "highest_NQR_line_MHz": 0.742}, "O5": {"Vzz_1e21_V_per_m2": 1.65, "asymmetry": 0.47, "isotope": "17O", "quadrupole_coupling_size_MHz": 1.02, "highest_NQR_line_MHz": 0.294}, "O6": {"Vzz_1e21_V_per_m2": 0.68, "asymmetry": 0.22, "isotope": "17O", "quadrupole_coupling_size_MHz": 0.419, "highest_NQR_line_MHz": 0.125}, "O7": {"Vzz_1e21_V_per_m2": -0.21, "asymmetry": 0.24, "isotope": "17O", "quadrupole_coupling_size_MHz": 0.127, "highest_NQR_line_MHz": 0.038}, "O8": {"Vzz_1e21_V_per_m2": 0.148, "asymmetry": 0.27, "isotope": "17O", "quadrupole_coupling_size_MHz": 0.092, "highest_NQR_line_MHz": 0.027}}}, "structure": {"cell": {"a": 8.495, "c": 8.488}, "sites": [["Sr", "1a", 0, 0, 0], ["Mg", "1c", 0.5, 0.5, 0], ["Mg", "1d", 0.5, 0.5, 0.5], ["Mg", "2e", 0, 0.5, 0.5], ["Mg", "2f", 0, 0.5, 0], ["Mg", "4j", 0.255, 0.255, 0], ["Mg", "4k", 0.2498, 0.2498, 0.5], ["Mg", "8s", 0.2549, 0, 0.2554], ["Mg", "8t", 0.2505, 0.5, 0.2507], ["Ni", "1b", 0, 0, 0.5], ["O", "2g", 0, 0, 0.2694], ["O", "2h", 0.5, 0.5, 0.251], ["O", "4i", 0, 0.5, 0.2538], ["O", "4l", 0.2704, 0, 0], ["O", "4m", 0.2552, 0, 0.5], ["O", "4n", 0.2538, 0.5, 0], ["O", "4o", 0.2509, 0.5, 0.5], ["O", "8r", 0.2496, 0.2496, 0.25]], "relaxed_in": "r²SCAN+U (U = 2.4 eV on Ni)", "starting_structure": "a calculated one from the Materials Project"}, "ground_state": {"method": "r²SCAN+U", "program": "our DFT code", "energy_above_hull_meV_per_atom": 43, "magnetic_order": "antiferromagnetic"}, "notes_on_the_results": {"notes": ["Where the asymmetry is near 1, Vzz's sign and axis say little.", "The remaining notes are on the crystal's structure and ground state.", "The spins lie 8.5 Å or more apart and hardly couple, so they would be paramagnetic at all but the lowest temperatures."]}, "run_times": {"this_property": ["Our DFT code, r²SCAN+U single point with electric field gradients (128 atoms, 3×3×3 k-mesh, spin-polarised): 2.5 min on 16 vCPUs (Intel Xeon)."]}}